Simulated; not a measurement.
{"formula": "Li2SO4·H2O", "space_group": "P2_1", "property": "an insulator's gap by self-consistent GW, the same whatever the starting functional", "method": {"name": "QSGW, starting from the crystal as relaxed in r²SCAN", "program": "VASP 6.6.1; our DFT code", "as_run": ["QSGW, by VASP on top of our DFT code's G₀W₀, on the structure that r²SCAN relaxed in our DFT code, without spin–orbit coupling or phonons. Starting from HSE06, the levels and orbitals are iterated in both G and the screening."], "by_quantity": ["band gap, least direct gap: QSGW"], "in_general": "Quasiparticle self-consistent GW iterates the levels and orbitals until they reproduce themselves, so it doesn't depend on the starting functional. Its screening lacks the attraction between electrons and holes and is too weak, so its gaps were 0.55 eV wider than measured ones on average over 154 crystals (Großmann and colleagues, 2025). Spin–orbit coupling and phonons, which both narrow gaps, are left out. Our DFT code calculates the first step and VASP the further cycles. Our own scripts extrapolate the first step in plane waves and k-points, add the cycles' change, corrected for their coarse mesh, and interpolate onto denser bands."}, "notes": ["QSGW, by VASP on top of our DFT code's G₀W₀, on the structure that r²SCAN relaxed in our DFT code, without spin–orbit coupling or phonons. Starting from HSE06, the levels and orbitals are iterated in both G and the screening."], "caution": "Some of these results are doubtful; see the notes after them.", "structure": {"cell": {"a": 5.457, "b": 4.82, "c": 8.134, "beta": 107.05}, "sites": [["Li", "2a", 0.0593, 0, 0.3953], ["Li", "2a", 0.1959, 0.5099, 0.0068], ["H", "2a", 0.4719, 0.8927, 0.3149], ["H", "2a", 0.4931, 0.6348, 0.5485], ["S", "2a", 0.209, 0.0122, 0.7919], ["O", "2a", 0.0645, 0.124, 0.621], ["O", "2a", 0.1028, 0.1331, 0.9244], ["O", "2a", 0.1764, 0.7065, 0.79], ["O", "2a", 0.4138, 0.9645, 0.4088], ["O", "2a", 0.4811, 0.0869, 0.8287]], "relaxed_in": "r²SCAN", "starting_structure": "a measured one from the Crystallography Open Database"}, "values": {"band_gap_by_QSGW_in_eV": 11.52, "least_direct_gap_by_QSGW_in_eV": 11.52}, "notes_on_the_results": {"notes": ["Band gap by QSGW: 11.52 eV, direct, at Γ. Other k-points, in another valley or along a flat band, lie so near an edge in energy that whether the gap is direct is too close to tell.", "Between the two edge states HSE06 gives a gap of 7.70 eV, one step of GW from it gives 10.24 and QSGW gives 11.52."], "on_the_method": {"caveats": ["The numerical error is about ±0.16 eV, its largest part from the first step's extrapolations."], "uncertainty_of_the_calculation": {"band gap": "0.16 eV"}}}, "run_times": {"this_calculation": ["Our DFT code, G₀W₀@HSE06 quasiparticle energies with their ground state (20 atoms, 16 k-points, 508 bands, 100 eV screening cutoff): 10 min on 4 vCPUs (AMD EPYC).", "Our DFT code, G₀W₀@HSE06 quasiparticle energies with their ground state (20 atoms, 32 k-points, 508 bands, 100 eV screening cutoff): 12 min on 16 vCPUs (AMD EPYC).", "Our DFT code, G₀W₀@r²SCAN quasiparticle energies with their ground state, 3 runs (20 atoms, 4 k-points): from 35 s (508 bands, 100 eV screening cutoff) to 3.6 min (1,028 bands, 165 eV screening cutoff) on 4 vCPUs (AMD EPYC), summing to 5.4 min.", "Our DFT code, G₀W₀@r²SCAN quasiparticle energies with their ground state (20 atoms, 4 k-points, 1,991 bands, 260 eV screening cutoff): 6.5 min on 16 vCPUs (Intel Xeon).", "Our DFT code, r²SCAN single point with band energies (20 atoms, 48 k-points, bands at 10 k-points): 10 s on 4 vCPUs (AMD EPYC)."]}}